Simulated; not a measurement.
{"formula": "AgAlP2Se6", "space_group": "C2", "property": "refractive index and optical absorption", "method": {"name": "r²SCAN+rVV10 by independent particles, moved to HSE06's gap, without excitons, local fields, phonons or spin–orbit coupling", "program": "dft", "known_error": "In our tests on 54 crystals with direct gaps over 1.2 eV, it missed the refractive index measured below the gap by 3% on average, while Abbe numbers were about a quarter too high, and absorption near the edge was often only half the measured."}, "notes": ["Local fields would lower the index and the absorption most for light polarised perpendicular to its layers. In our tests on four layered semiconductors, that index less the one within the layers was 0.2 to 0.6 too high, so a large birefringence may be half the real one, and a small one many times too small or of the wrong sign.", "The onsets share the error of HSE06's gap. In our tests on 80 compounds of Cu or Ag, HSE06 missed the measured gap by 0.35 eV on average, and was usually too narrow.", "The remaining notes are on the crystal's structure and ground state.", "r²SCAN+rVV10 puts Cu's and Ag's filled d levels too high, so such a compound's gap is typically 0.6 to 1.1 eV too narrow, and can close."], "structure": {"cell": {"a": 6.341, "b": 10.994, "c": 7.059, "beta": 106.72}, "sites": [["Ag", "2a", 0, 0, 0], ["Al", "2a", 0, 0.6662, 0], ["P", "4c", 0.0528, 0.3334, 0.1644], ["Se", "4c", 0.2189, 0.5093, 0.2535], ["Se", "4c", 0.225, 0.6756, 0.7502], ["Se", "4c", 0.2465, 0.8146, 0.2508]], "relaxed_in": "r²SCAN+rVV10", "starting_structure": "a calculated one from the Materials Project"}, "values": {"refractive_index_at_long_wavelengths": 2.8, "electronic_permittivity": 7.83, "refractive_index_at_589_nm": 3.12, "refractive_index_at_589_nm_by_polarisation": {"perpendicular to the ab plane": 2.56, "along b": 3.37, "along a": 3.37}, "birefringence_at_long_wavelengths": 0.559, "birefringence_at_589_nm": 0.804, "abbe_number": null, "onset_of_direct_absorption_at_1_per_μm_eV": 2.53, "onset_above_band_gap_eV": 0.54, "onset_of_direct_absorption_at_10_per_μm_eV": 2.76, "direct_absorption_at_589_nm_per_μm": 0, "efficiency_of_an_ideal_solar_cell_0.5_μm_thick_by_direct_absorption_percent": 9.2}, "ground_state": {"method": "r²SCAN+rVV10", "program": "dft", "energy_above_hull_meV_per_atom": 0, "magnetic_order": "none"}, "notes_on_the_results": {"notes": ["Every transition is moved up by 0.54 eV, which makes the least direct gap 2.28 eV, as in HSE06. The band gap in HSE06 is 1.99 eV, and without phonons nothing is absorbed between the two.", "The transition across r²SCAN+rVV10's least direct gap, at Γ, is weak: its Kane energy 2|p|²/m is 0.02 eV, as a mean over polarisations. The first transition at that point whose mean Kane energy is 1 eV or more lies 0.85 eV higher.", "Some polarisation reaches 1 per μm at 2.50 eV, and at 2.59 eV all of them do, a spread of 0.09 eV. The first polarisation lies at 30° from a and the last along c, 78° apart.", "Up to 9 eV, the mean ε₂, smoothed, has 5 peaks, of which the lowest in energy and the most prominent are 7.7 at 3.2 eV, 9.0 at 4.2 eV, 10 at 5.2 eV and 10 at 7.4 eV.", "The mean index rises by 0.4747 from 656 to 486 nm, for an Abbe number of 4.5, which doesn't count, since the crystal absorbs at or near those wavelengths.", "Sunlight (AM1.5G) offers 14.8 mA/cm² above the band gap of 1.99 eV, of which a film 500 nm thick on a mirror, with no reflection at its front, absorbs 6.0 by direct transitions. With only the radiative loss of a perfect absorber with that gap, a film's efficiency would be 9.2%."]}, "run_times": {"this_property": ["HSE06 single point with band energies (10 atoms, 80 k-points, bands at 7 k-points): 46 s on 16 vCPUs (AMD EPYC).", "r²SCAN+rVV10 single point with independent-particle optics, 2 runs (10 atoms, 80 k-points): 40 s (1 k-point for the optics, 18 empty bands) and 4.8 min (44 empty bands) on 4 vCPUs (AMD EPYC).", "Together these used 34 vCPU-minutes."]}}